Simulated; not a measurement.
{"formula": "Sr2SnS3F2", "space_group": "Pnma", "property": "the gap and the moments in a hybrid functional", "method": {"name": "a hybrid functional, starting from the crystal as relaxed in r²SCAN", "program": "dft", "settings": {"hybrid": "PBE0"}, "run_in": "PBE0", "as_run": ["The DFT code calculated the crystal as relaxed in r²SCAN, with no atom moved, in PBE0, which has 25% exact exchange at every range, with the rest of exchange and correlation from PBE."], "in_general": "Bands and any moments are made self-consistent in the hybrid from the ground state's magnetic order, with atoms held and without spin–orbit coupling. The less a crystal screens, the more exact exchange it needs. In our tests against 125 nonmagnetic solids' measured gaps, HSE06 was mostly nearer where PBE0 gave under 5 eV, which averaged 0.5 too wide. PBE0 was nearer above. Beyond 6.5 eV both fell short. The DFT code gives the levels and the moments, and our own scripts find the band edges among them."}, "notes": ["The DFT code calculated the crystal as relaxed in r²SCAN, with no atom moved, in PBE0, which has 25% exact exchange at every range, with the rest of exchange and correlation from PBE."], "values": {"band_gap_by_PBE0_in_eV": 3.92}, "structure": {"cell": {"a": 5.967, "b": 18.898, "c": 5.975}, "sites": [["Sr", "8d", 0.2469, 0.073, -0.0024], ["Sn", "4c", 0.343, 0.25, 0.5727], ["S", "4c", 0.2511, 0.25, -0.0238], ["S", "8d", 0.2571, 0.6326, -0.0137], ["F", "8d", 0.0008, 0.4997, 0.2525]], "relaxed_in": "r²SCAN", "starting_structure": "a measured one from the Crystallography Open Database"}, "notes_on_the_results": {"notes": ["Band gap (PBE0): 3.92 eV, direct, at Γ. r²SCAN's own gap is 2.53 eV, and direct."]}, "run_times": {"this_calculation": ["PBE0 single point with band energies (32 atoms, 18 k-points, bands at 6 k-points): 55 s on 32 vCPUs (AMD EPYC)."]}}